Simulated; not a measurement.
{"formula": "MnMoO4", "space_group": "P2/c", "property": "Bader charges", "method": {"name": "r²SCAN+U (U = 1.7 eV on Mn and 2.7 eV on Mo), with Bader's analysis of the density", "program": "our DFT code", "known_error": "In our tests on over 100 crystals, our DFT code's and VASP's mean charges of an element differed by 0.01 e in the median, and by about 0.3 e at most, in perchlorates, where our DFT code's match a calculation with all the electrons."}, "notes": ["Sites are numbered by element in the order of the structure's list, and are given only where an element's atoms differ by 0.05 e or more.", "A Bader charge is not an oxidation state: in a salt it's usually smaller, and in an alloy it also counts how the atoms share the space.", "Our own script averages the atoms' charges, and gives any maximum of the density on a bond between two like atoms of a non-metal or metalloid to those atoms.", "The remaining notes are on the crystal's structure and ground state.", "In our tests on oxides of divalent Mn or Ni, the gap in r²SCAN with a U was mostly too narrow, by up to 1.8 eV.", "r²SCAN+U can choose the wrong magnetic order, or give one to a crystal that really has none."], "values": {"mean_charges_e": {"Mn": 1.65, "Mo": 2.87, "O": -1.13}, "charges_of_unlike_sites_e": {"O1": -1.09, "O2": -1.17}, "mean_basin_volumes_Å3": {"Mn": 9.6, "Mo": 8.8, "O": 12.6}}, "structure": {"cell": {"a": 4.804, "b": 5.764, "c": 4.959, "beta": 90.62}, "sites": [["Mn", "2e", 0, 0.1868, 0.25], ["Mo", "2f", 0.5, 0.6864, 0.25], ["O", "4g", 0.2481, 0.1242, 0.6015], ["O", "4g", 0.2874, 0.3967, 0.0542]], "relaxed_in": "r²SCAN+U (U = 1.7 eV on Mn and 2.7 eV on Mo)", "starting_structure": "a calculated one from the Materials Project"}, "ground_state": {"method": "r²SCAN+U", "program": "our DFT code", "energy_above_hull_meV_per_atom": 0, "magnetic_order": "antiferromagnetic"}, "run_times": {"this_property": ["Our DFT code, r²SCAN+U single point with Bader charges (24 atoms, 150 k-points, spin-polarised): 15 s on 16 vCPUs (AMD EPYC)."]}}